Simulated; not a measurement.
{"formula": "LiAcPd2Ge2", "space_group": "P-3m1", "property": "optical response and colour of a metal", "method": {"name": "r²SCAN", "program": "dft", "known_error": "In our tests on 21 metals, its reflectance near 633 nm missed the measured one by 4 percentage points in the median, but by 19 to 28 in copper, TiN and AuAl₂, and in an earlier test by 38 in VN."}, "notes": ["The spectrum is that of independent particles, without local fields or spin–orbit coupling. The free electrons' damping isn't calculated, but taken as 0.1 eV. The transitions between bands are smeared by 0.1 eV, and their lifetimes, which would smooth peaks and dips, are left out.", "A reflectance is a flat surface's at normal incidence, and the colour is that of its mirror reflection in daylight. They and ε are means over polarisations. The film is free-standing and has that mean ε, and the sunlight is AM1.5G. The sphere is far smaller than the wavelength, and a value for a range is a mean over photon energy.", "The lowest plasmon is taken as the first energy at which ε₁ rises through zero with an ε₂ under 2, or under 5 if that zero is sharp. The strongest peak of energy loss can lie far higher. Over 8 eV ε₁ often grazes zero, so the plasmon can be many eV wide, and another zero could have counted. Its energy hasn't been tested against measurement."], "structure": {"cell": {"a": 4.339, "c": 7.228}, "sites": [["Li", "1a", 0, 0, 0], ["Ac", "1b", 0, 0, 0.5], ["Pd", "2d", "1/3", "2/3", 0.1351], ["Ge", "2d", "1/3", "2/3", 0.7898]], "relaxed_in": "r²SCAN", "starting_structure": "a calculated one from the Alexandria database"}, "values": {"unscreened_plasma_energy_of_free_electrons_eV": 4.86, "least_unscreened_plasma_energy_over_polarisations_eV": 4.31, "polarisation_of_plasmon_and_onset": "across c", "lowest_plasmon_eV": 13.38, "interband_onset_eV": null, "reflectance_percent": {"450 nm": 34, "550 nm": 57, "633 nm": 54, "650 nm": 55}, "permittivity_at_633_nm": {"ε1": -3.1, "ε2": 14}, "interband_ε2": {"0.5 eV": 40, "0.75 eV": 37, "1 eV": 23, "1.25 eV": 13, "1.5 eV": 13, "2 eV": 14, "3 eV": 7.2, "5 eV": 6.8}, "plasmonic_quality_−ε1/ε2_at_633_nm": 0.22, "colour_CIELAB": {"L*": 79, "a*": -8, "b*": 21, "C*": 22}, "sunlight_absorbed_by_an_opaque_piece_percent": 43, "daylight_through_a_10_nm_film_percent": 36, "width_of_hyperbolic_range_eV": 0.0, "absorption_of_a_small_sphere_in_water_um2_per_um3": {"400 to 700 nm": 26, "700 to 1350 nm": 7.8}, "mean_interband_ε2_from_800_to_2500_nm": 25}, "ground_state": {"method": "r²SCAN", "program": "dft", "energy_above_hull_meV_per_atom": 0, "magnetic_order": "none"}, "notes_on_the_results": {"notes": ["The free electrons' plasma energy is 4.86 eV (5.1 across c and 4.3 along c). The plasmon is given for light polarised across c, where the crystal conducts best. That polarisation's ε₁ first rises through zero at 2.68 eV, but with an ε₂ of 4.9 that is too damped to count as a plasmon. With such a loss a zero counts only if its width is under a fifth of its energy, and this one's width is 0.69 eV. The lowest zero that is sharp, or has little loss, is the plasmon at 13.38 eV.", "Up to 8 eV, the mean ε₂ of the transitions between bands has local peaks of 43 at 0.6 eV and 8.3 at 3.9 eV. For light polarised across c, the ε₂ of the transitions between bands is already over 1 at 0.3 eV, the lowest energy that is looked at, so no onset is given. A clear window, in which it stays under 1 just above the plasmon, is looked for only where the plasmon lies under 5 eV.", "At 633 nm, by axis, ε is −5.4 + 13i across c and 1.6 + 16i along c. Depending on the polarisation, it reflects 57% across c and 48% along c, a contrast of 9 points.", "Between 0.5 and 5 eV, a small sphere of it in water absorbs with its most prominent peak at 2.54 eV, where its cross-section for each volume is 41 μm² per μm³ and ε is −2.1 + 5.0i for the polarisation that absorbs most. By 5 eV that cross-section has risen further, to 59. The sphere's plasmon needs ε₁ near −3.5 and a small ε₂.", "From 1.38 eV to 2.30 eV, ε₁ is negative for one polarisation and positive for another, and that is the widest of several such stretches. But to count as hyperbolic it has to be larger in size than ε₂ in both, and no such range is 0.05 eV wide. Within that stretch it comes nearest at 1.68 eV, where ε is −4.2 + 17i across c and 2.6 + 15i along c."]}, "run_times": {"this_property": ["r²SCAN single point with independent-particle optics (6 atoms, 600 k-points, 57 empty bands, k·p interpolation between the k-points): 41 min on 4 vCPUs (Intel Xeon)."]}}